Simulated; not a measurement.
{"material": "amorphous Si₀.₇Zr₀.₃O₂ on Ge", "family": "amorphous insulators on silicon, germanium and other cubic channels", "design": {"channel": "Ge", "host": "Si", "guest": "Zr", "share": 0.3, "nitrogen": 0}, "what": "one cell of amorphous Si₀.₇Zr₀.₃O₂", "formula": "Zr11O74Si26", "method": "Quenched from the melt with the learned potential PET-MAD, which also gave the vibrations, and relaxed with its cell in r²SCAN (our DFT code). The gap with vibrations is from one snapshot, so its difference from the gap at rest is noisy. A gap is at Γ. It passes over one filled level for every 20 anions, and up to as many empty ones that are spread over fewer than ten atoms. The optical permittivity is from r²SCAN in VASP.", "check_against_measurements": {"summary": "This method failed its check, against internal photoemission from one group on 12 channels and photoemission from seven groups on silicon. Between channels, a change in the insulator's conduction edge over the channel's valence edge was 0.68 eV off (root mean square), where 0.5 was allowed and predicting no change gives 0.70. A change of insulator was 0.69 eV off for electrons, against 0.64, and 0.87 for holes, against 0.92. Without silica, both were about twice as far off as predicting no change. Against internal photoemission, the conduction edges of insulators other than silica lay 0.5 eV too low on silicon, on average, and 0.5 eV too high on germanium. Barriers for holes were 0.7 eV too high on average, and Al₂O₃'s and HfO₂'s on silicon 0.9 to 2.3 eV too high. Nine of the alloy channels weren't compared, SiGe among them. The channel's gap, which the barrier for electrons subtracts, is unchecked, as are the density, the permittivity and the bonds.", "properties": {}}, "caveats": ["By our own rule, a cell is partly crystallised if its cations' strongest Bragg peak is over half a perfect crystal's. Glassy ones have 0.15 to 0.4 of it, and some lie between.", "The hybrid's gaps of these glasses can miss those of real films by about 2 eV either way. Silica's is 9.9 eV against a measured 8.9 (Afanas'ev and Stesmans, 2000)."], "quench_ps": 13.8, "partly_crystallised": false, "density_g_cm3": 3.156, "optical_permittivity_zz": 2.754, "gap_ev": {"r2scan": 5.131, "hse06": 6.315, "dielectric_dependent_pbe0": 8.211, "dielectric_dependent_pbe0_with_vibrations": 7.758}, "cations": {"Si": {"anions_around": 4.0, "median_bond_angstrom": 1.624}, "Zr": {"anions_around": 6.091, "median_bond_angstrom": 2.104}}, "largest_force_left_ev_angstrom": 0.047, "structure_from_learned_potential": {"lattice_angstrom": [[11.559, 0.0, 0.0], [0.0, 11.559, 0.0], [0.0, 0.0, 11.559]], "sites_fractional": [["Zr", 0.9217, 0.7002, 0.1783], ["O", 0.8175, 0.0829, 0.2386], ["O", 0.0353, 0.9119, 0.4883], ["Si", 0.699, 0.1424, 0.2842], ["Si", 0.3701, 0.308, 0.8334], ["Zr", 0.9331, 0.9509, 0.3507], ["O", 0.0803, 0.1463, 0.9555], ["Si", 0.8726, 0.4869, 0.3625], ["Si", 0.1492, 0.7885, 0.033], ["O", 0.1514, 0.3128, 0.5762], ["Si", 0.5384, 0.3174, 0.2174], ["O", 0.2249, 0.7593, 0.9172], ["O", 0.3304, 0.3716, 0.7127], ["Si", 0.7776, 0.8669, 0.0569], ["Si", 0.3024, 0.5544, 0.4057], ["Si", 0.2816, 0.3646, 0.5815], ["O", 0.5985, 0.2401, 0.557], ["O", 0.038, 0.7086, 0.0481], ["Si", 0.5269, 0.7882, 0.7027], ["O", 0.0632, 0.2873, 0.7803], ["O", 0.0307, 0.8309, 0.7052], ["O", 0.8769, 0.8757, 0.1553], ["O", 0.5136, 0.6606, 0.1249], ["Si", 0.1914, 0.147, 0.2284], ["O", 0.9269, 0.2677, 0.6004], ["O", 0.6207, 0.7917, 0.8085], ["Si", 0.9209, 0.3928, 0.0205], ["O", 0.433, 0.6094, 0.4204], ["O", 0.1103, 0.9236, 0.0215], ["O", 0.3547, 0.2737, 0.5064], ["O", 0.4035, 0.9586, 0.204], ["O", 0.7895, 0.4686, 0.7091], ["O", 0.8347, 0.487, 0.502], ["O", 0.4151, 0.6391, 0.8998], ["Zr", 0.6133, 0.6196, 0.2731], ["Zr", 0.4512, 0.5193, 0.021], ["O", 0.4668, 0.0799, 0.6249], ["O", 0.5744, 0.481, 0.5422], ["O", 0.2621, 0.0275, 0.8857], ["O", 0.307, 0.4508, 0.314], ["Si", 0.0381, 0.3334, 0.6527], ["O", 0.6181, 0.0657, 0.3693], ["O", 0.8446, 0.3556, 0.9083], ["O", 0.0416, 0.7988, 0.2824], ["Zr", 0.6168, 0.88, 0.4301], ["Si", 0.8191, 0.6189, 0.9414], ["O", 0.6334, 0.6834, 0.4573], ["O", 0.7947, 0.9178, 0.9281], ["O", 0.1861, 0.2881, 0.2133], ["O", 0.4206, 0.856, 0.9799], ["Si", 0.172, 0.0452, 0.991], ["O", 0.6543, 0.3124, 0.7969], ["O", 0.4541, 0.3907, 0.9078], ["Si", 0.3418, 0.9732, 0.3259], ["O", 0.6539, 0.9084, 0.1008], ["O", 0.711, 0.5347, 0.9011], ["Zr", 0.4701, 0.1568, 0.4666], ["O", 0.0093, 0.4716, 0.6539], ["O", 0.9884, 0.0536, 0.6573], ["O", 0.2438, 0.8778, 0.3499], ["O", 0.2841, 0.1051, 0.3282], ["O", 0.7344, 0.4765, 0.3237], ["O", 0.5417, 0.3173, 0.3593], ["Si", 0.3627, 0.7668, 0.8935], ["O", 0.4279, 0.1829, 0.8027], ["O", 0.7517, 0.6867, 0.2315], ["O", 0.8087, 0.8603, 0.7155], ["O", 0.622, 0.208, 0.1837], ["O", 0.9541, 0.3739, 0.3592], ["Si", 0.8849, 0.5281, 0.6271], ["Si", 0.9093, 0.7625, 0.7222], ["Si", 0.7432, 0.4124, 0.8292], ["Zr", 0.9272, 0.2281, 0.2791], ["O", 0.4329, 0.9788, 0.4309], ["O", 0.3046, 0.4687, 0.0935], ["Si", 0.1803, 0.7708, 0.2874], ["Zr", 0.5012, 0.8415, 0.1302], ["O", 0.2328, 0.0898, 0.109], ["Si", 0.8942, 0.1299, 0.5854], ["O", 0.76, 0.248, 0.3587], ["Si", 0.2965, 0.3755, 0.1975], ["O", 0.2271, 0.7662, 0.1525], ["O", 0.2523, 0.2879, 0.9089], ["O", 0.8929, 0.6666, 0.6205], ["Si", 0.7151, 0.9009, 0.8128], ["O", 0.0557, 0.3749, 0.9872], ["O", 0.5599, 0.4466, 0.1635], ["Si", 0.0671, 0.9423, 0.6212], ["O", 0.4967, 0.6626, 0.649], ["O", 0.2742, 0.4963, 0.5297], ["O", 0.2153, 0.654, 0.3588], ["O", 0.6364, 0.0141, 0.8012], ["O", 0.7878, 0.8884, 0.4054], ["O", 0.7665, 0.1179, 0.638], ["O", 0.5685, 0.8681, 0.5979], ["Zr", 0.6758, 0.3668, 0.4692], ["O", 0.895, 0.317, 0.1333], ["O", 0.5473, 0.7964, 0.2989], ["O", 0.9145, 0.1046, 0.4468], ["Si", 0.5337, 0.6114, 0.5241], ["Zr", 0.6123, 0.1616, 0.7168], ["Si", 0.114, 0.2747, 0.9082], ["O", 0.9456, 0.588, 0.3073], ["O", 0.0604, 0.1076, 0.2634], ["O", 0.8915, 0.5345, 0.0347], ["O", 0.3991, 0.8337, 0.7625], ["O", 0.4051, 0.2856, 0.1845], ["O", 0.8926, 0.6773, 0.8368], ["O", 0.2036, 0.9778, 0.6475], ["O", 0.784, 0.724, 0.0264], ["Zr", 0.3426, 0.0177, 0.7378]]}, "structure_after_r2scan": {"lattice_angstrom": [[11.425, -0.069, -0.029], [-0.069, 11.458, 0.147], [-0.029, 0.147, 11.728]], "sites_fractional": [["Zr", 0.9185, 0.7061, 0.1761], ["O", 0.8232, 0.0856, 0.2451], ["O", 0.0416, 0.9131, 0.4964], ["Si", 0.7024, 0.1429, 0.2872], ["Si", 0.3723, 0.3105, 0.8307], ["Zr", 0.9403, 0.9535, 0.3602], ["O", 0.0766, 0.1482, 0.9557], ["Si", 0.8733, 0.4939, 0.3676], ["Si", 0.1501, 0.7874, 0.0332], ["O", 0.1556, 0.3001, 0.59], ["Si", 0.5389, 0.3167, 0.2193], ["O", 0.2257, 0.7575, 0.92], ["O", 0.3405, 0.3763, 0.7086], ["Si", 0.774, 0.8677, 0.0459], ["Si", 0.2985, 0.5513, 0.4018], ["Si", 0.2842, 0.3612, 0.5826], ["O", 0.6037, 0.2334, 0.553], ["O", 0.0389, 0.7041, 0.0517], ["Si", 0.524, 0.7827, 0.698], ["O", 0.0475, 0.2954, 0.7847], ["O", 0.0337, 0.8331, 0.712], ["O", 0.876, 0.8773, 0.1403], ["O", 0.5074, 0.661, 0.1262], ["Si", 0.1906, 0.1451, 0.2295], ["O", 0.9244, 0.2703, 0.5996], ["O", 0.6207, 0.7817, 0.8014], ["Si", 0.9189, 0.3929, 0.0249], ["O", 0.4309, 0.6063, 0.4188], ["O", 0.1085, 0.922, 0.0188], ["O", 0.3567, 0.2738, 0.5063], ["O", 0.4064, 0.9628, 0.203], ["O", 0.8063, 0.4674, 0.7183], ["O", 0.8331, 0.4928, 0.5053], ["O", 0.4177, 0.6373, 0.8995], ["Zr", 0.6089, 0.6193, 0.2726], ["Zr", 0.4545, 0.5173, 0.0208], ["O", 0.4643, 0.0788, 0.6246], ["O", 0.572, 0.4757, 0.5431], ["O", 0.2622, 0.0321, 0.8902], ["O", 0.3065, 0.4509, 0.3098], ["Si", 0.0377, 0.3341, 0.6536], ["O", 0.6205, 0.0645, 0.3714], ["O", 0.8357, 0.3494, 0.921], ["O", 0.0409, 0.8057, 0.2796], ["Zr", 0.6175, 0.8768, 0.4286], ["Si", 0.8145, 0.6189, 0.9401], ["O", 0.6323, 0.6819, 0.4571], ["O", 0.7909, 0.9185, 0.9176], ["O", 0.1821, 0.2875, 0.2133], ["O", 0.4238, 0.8571, 0.9748], ["Si", 0.1694, 0.0471, 0.9917], ["O", 0.6553, 0.3122, 0.79], ["O", 0.4561, 0.389, 0.9098], ["Si", 0.3455, 0.9728, 0.3236], ["O", 0.6514, 0.9108, 0.092], ["O", 0.707, 0.5325, 0.8974], ["Zr", 0.4688, 0.1536, 0.4668], ["O", 0.0192, 0.4746, 0.6403], ["O", 0.9946, 0.0571, 0.6602], ["O", 0.2454, 0.8765, 0.3475], ["O", 0.288, 0.1055, 0.3267], ["O", 0.7343, 0.4791, 0.3275], ["O", 0.5417, 0.3169, 0.359], ["Si", 0.3645, 0.7652, 0.8928], ["O", 0.4295, 0.1846, 0.8018], ["O", 0.7474, 0.6862, 0.225], ["O", 0.8078, 0.8621, 0.7106], ["O", 0.6242, 0.2092, 0.1869], ["O", 0.9558, 0.3807, 0.3665], ["Si", 0.8912, 0.5305, 0.6268], ["Si", 0.9093, 0.7647, 0.7241], ["Si", 0.7447, 0.4103, 0.8313], ["Zr", 0.9321, 0.2335, 0.2878], ["O", 0.435, 0.9747, 0.4296], ["O", 0.3038, 0.4679, 0.0903], ["Si", 0.1795, 0.7718, 0.2841], ["Zr", 0.4983, 0.8431, 0.1283], ["O", 0.2268, 0.0892, 0.1113], ["Si", 0.8957, 0.13, 0.5893], ["O", 0.7625, 0.25, 0.3599], ["Si", 0.295, 0.376, 0.1963], ["O", 0.2294, 0.7691, 0.1522], ["O", 0.2488, 0.2915, 0.8986], ["O", 0.896, 0.6702, 0.6237], ["Si", 0.7104, 0.8975, 0.8047], ["O", 0.0543, 0.377, 0.9878], ["O", 0.5627, 0.4469, 0.1638], ["Si", 0.0724, 0.9447, 0.6273], ["O", 0.4901, 0.6581, 0.6437], ["O", 0.2667, 0.4908, 0.5235], ["O", 0.2109, 0.6518, 0.3549], ["O", 0.6221, 0.0055, 0.7956], ["O", 0.7908, 0.8854, 0.4029], ["O", 0.7688, 0.1116, 0.6451], ["O", 0.5686, 0.8653, 0.595], ["Zr", 0.6774, 0.3672, 0.4691], ["O", 0.899, 0.3217, 0.1423], ["O", 0.5478, 0.7964, 0.2958], ["O", 0.9151, 0.1054, 0.4536], ["Si", 0.5312, 0.6073, 0.5229], ["Zr", 0.6124, 0.1604, 0.7144], ["Si", 0.1087, 0.2788, 0.9068], ["O", 0.9447, 0.5984, 0.3115], ["O", 0.0607, 0.1042, 0.2727], ["O", 0.8872, 0.5345, 0.0336], ["O", 0.3985, 0.8289, 0.7611], ["O", 0.4039, 0.2851, 0.1861], ["O", 0.8919, 0.6802, 0.839], ["O", 0.2098, 0.9802, 0.6537], ["O", 0.7748, 0.723, 0.0205], ["Zr", 0.3476, 0.0182, 0.7469]]}, "run_times": ["r²SCAN and HSE06 on the channel's crystal in our DFT code (8 atoms): 44 s on 16 vCPUs (Intel Xeon).", "melt, quench and vibrations of the glass with PET-MAD, 6 runs (111 atoms): 1,100 to 2,789 s each on 4 vCPUs (AMD EPYC, Intel Xeon).", "r²SCAN relaxation of the glass in our DFT code, 6 runs (111 atoms): 137 to 367 s each on 16 vCPUs (AMD EPYC, Intel Xeon).", "levels of the glass in our DFT code, once with HSE06 and twice with dielectric-dependent PBE0, 6 runs (111 atoms): 236 to 490 s each on 16 vCPUs (AMD EPYC, Intel Xeon).", "melt and quench of the insulator on the channel with PET-MAD, 10 runs (236 atoms): 626 to 1,889 s each on 16 vCPUs (AMD EPYC, Intel Xeon).", "r²SCAN relaxation of the stack in our DFT code, 10 runs (236 atoms): 250 to 776 s each on 16 vCPUs (AMD EPYC, Intel Xeon)."]}